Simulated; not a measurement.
{"material": "amorphous SiO₂/largely crystalline HfO₂ with an oxide layer of 75% Gd and 25% B", "family": "dipole layers between amorphous silica and largely crystalline hafnia", "design": {"dopant": "B", "codopant": "Gd", "share": 75}, "added_cations_1e14_per_cm2": {"B": 1.81, "Gd": 5.44}, "method": "Learned potentials made this structure. NEP89 quenched the two films, and PET-MAD relaxed them, and then, with every mass set to 25 u, melted the middle of the stack at 5000 K, held it at 3200 K for 4.5 ps, cooled it to 1400 K in 9 ps and then to 100 K, and relaxed it. r²SCAN in VASP at 420 eV (PAW, Γ point, dipole correction) then relaxed it for up to 12 steps, towards 0.12 eV/Å. Atoms tagged 0 stayed where the potentials put them, and those tagged 2 moved as one body. A threshold shift is the vacuum step of a blank, which is the same stack with a layer of HfO₂, less this stack's. The learned potential is poor for open 4f shells, so it melted Y in place of Gd, and only the DFT relaxation tells the two apart. There Gd is trivalent, with its 4f electrons held in the core, so their levels are left out of the gap. Our DFT code has no PAW file of Eu, Gd or Yb with 4f in the core, so VASP calculated these cells. The undoped ones are our DFT code's.", "check_against_measurements": "This method missed its check: for six elements, differences between mean shifts were 0.32 V off, where 0.25 was allowed and predicting no change gives 0.44. That supports a large change's direction, and not its size. The other quantities are unchecked. No measured shift was compared for B. Measured with Gd alone, in other stacks: about −0.35 V from a cap of unknown dose, though +0.11 V without the gate's silicon overlayer (Caraveo-Frescas et al., Applied Physics Letters, 2012).", "limits": "There is no silicon channel, gate metal or fixed charge, and the layer was put at the interface by hand. The potentials have no explicit long-range electrostatics. PET-MAD's energies favour large dipoles more than r²SCAN's do, so it probably exaggerates differences between layers. The slab's free faces can set its gap. The melt's height is fixed by an assumed volume for each oxide, which the added thickness mostly repeats.", "note": "This is one small glass. Its step scatters from glass to glass by 0.6 to 1.2 V, depending on the layer, so only the mean of many is a prediction. A state's shares are of its weight inside VASP's PAW spheres, and another division would give other shares.", "zero_of_the_shifts": "The blank only adds HfO₂ to HfO₂, which should shift nothing, yet its vacuum step lies 0.26 ± 0.05 V from that of the stack with no layer, for an unknown cause. So the zero of these shifts is unsure by about that much, and those from the blank were mostly more negative than the measured ones.", "threshold_shift_of_all_cells_V": {"mean": -0.361, "standard_error": 0.087, "cells": 128, "mean_from_the_stack_with_no_layer": -0.096}, "r2SCAN": {"vacuum_step_hafnia_less_silica_eV": -0.898, "slab_gap_eV": 4.271, "highest_filled_state_shares": {"O": 0.91, "Si": 0.0, "Hf": 0.09, "Gd": 0.0, "B": 0.0}, "lowest_empty_state_shares": {"O": 0.14, "Si": 0.0, "Hf": 0.85, "Gd": 0.0, "B": 0.0}, "threshold_shift_V": -0.368, "largest_force_left_eV_per_angstrom": 1.148, "dopants": {"B": {"effective_coordination_number": 3.0, "oxygen_bond_angstrom": 1.372, "share_of_its_oxygens_on_Si": 0.33, "share_of_its_oxygens_on_Hf": 0.5}, "Gd": {"effective_coordination_number": 5.62, "oxygen_bond_angstrom": 2.312, "share_of_its_oxygens_on_Si": 0.52, "share_of_its_oxygens_on_Hf": 0.44}}, "Si_O_Si_bridges": 43, "oxygens_on_one_Si": 11, "O_O_bonds": 0}, "structure_from_the_learned_potentials": {"cell_angstrom": [10.5, 10.5, 29.0], "elements": "O O Si O O O O O O Si Si O Si Si Si O O O Si O O O Si O O O Si Si O O Si O O O Si O Si O O Si O O O O O Si O Si O Si Si O O Si Si Si O O O O O Si O O O O Si Si O O O O Hf O O Hf Hf O O Hf O O O Hf O O O O O O O O O Hf O O O Hf Hf O O Hf O Hf O O Hf O Hf O Hf O O O Hf O Hf Hf O O O O O Hf Hf O Hf Hf Hf Hf O O O O O O Hf O O O O Hf O O O O Gd Gd O O O Gd Gd Gd Gd B O B O O O O O O", "tags": "01111011100000101111101111100001011011100010001001100011011011101101010121122121111122211211222211222111122221212111122222112112111111221122222211111111111111111111", "positions_angstrom": [[4.499, 5.243, 8.094], [2.667, 3.133, 9.069], [5.63, 5.436, 11.269], [10.064, 3.209, 12.673], [2.762, 8.198, 11.827], [5.368, 9.921, 7.924], [7.127, 5.911, 10.867], [8.597, 9.887, 10.751], [10.344, 8.533, 12.634], [0.792, 3.009, 8.745], [7.914, 2.068, 6.47], [8.447, 5.785, 8.604], [2.76, 0.124, 5.73], [0.438, 2.083, 5.96], [8.581, 6.139, 10.2], [2.792, 8.955, 5.317], [2.966, 5.045, 10.749], [9.341, 7.565, 10.325], [7.514, 8.141, 15.548], [10.135, 5.421, 13.826], [0.85, 9.401, 10.44], [0.823, 3.657, 5.575], [4.209, 7.788, 12.593], [6.308, 0.801, 9.924], [6.817, 0.36, 12.423], [10.376, 0.755, 12.184], [3.053, 1.525, 13.044], [3.788, 9.513, 8.118], [1.086, 4.467, 8.026], [6.609, 2.054, 5.465], [2.963, 7.455, 6.147], [4.987, 9.126, 13.052], [4.731, 3.863, 5.84], [8.336, 1.99, 11.029], [3.74, 4.346, 9.374], [4.02, 1.155, 5.312], [3.335, 4.296, 12.202], [1.778, 1.632, 14.023], [0.316, 2.648, 18.044], [8.201, 5.135, 7.147], [9.337, 1.757, 5.717], [6.716, 5.608, 6.578], [3.232, 2.694, 11.955], [8.079, 3.522, 7.174], [2.84, 0.066, 7.349], [6.01, 0.874, 8.34], [5.223, 4.287, 10.148], [5.057, 2.26, 5.998], [9.622, 5.495, 6.376], [9.884, 2.086, 11.494], [7.523, 0.589, 11.0], [3.342, 8.028, 7.624], [1.396, 0.926, 5.27], [5.08, 5.308, 6.565], [2.392, 9.56, 10.958], [9.237, 4.653, 12.698], [7.493, 1.018, 7.661], [2.693, 0.176, 12.141], [7.743, 4.402, 13.147], [1.676, 6.366, 6.164], [5.015, 6.96, 11.465], [6.286, 9.923, 13.616], [0.108, 2.64, 10.108], [4.261, 6.503, 5.767], [3.404, 9.677, 9.707], [9.515, 5.196, 11.172], [0.707, 5.04, 6.514], [9.887, 8.916, 11.096], [0.707, 1.94, 7.542], [4.325, 1.675, 14.05], [5.08, 1.998, 7.611], [7.965, 7.054, 17.928], [9.0, 4.734, 22.191], [3.56, 7.73, 17.668], [7.146, 4.406, 18.036], [3.749, 2.147, 23.297], [7.249, 2.148, 23.299], [4.908, 4.708, 12.586], [5.498, 6.096, 23.672], [2.026, 9.028, 18.195], [1.889, 10.268, 19.865], [9.049, 10.252, 20.074], [9.054, 7.556, 20.038], [8.938, 8.824, 18.422], [0.245, 8.87, 21.915], [9.001, 3.292, 23.721], [3.748, 8.87, 21.912], [1.979, 5.043, 20.047], [6.092, 8.37, 16.313], [3.752, 6.148, 21.713], [5.411, 10.255, 20.073], [2.094, 7.593, 19.768], [7.243, 8.868, 21.914], [8.993, 9.982, 22.198], [7.246, 6.15, 21.713], [8.994, 0.848, 23.671], [1.997, 2.283, 19.873], [0.301, 6.539, 19.685], [5.496, 9.986, 22.201], [7.253, 3.619, 21.905], [1.998, 3.289, 23.715], [0.212, 1.236, 19.594], [7.204, 9.995, 18.199], [5.207, 3.685, 17.621], [8.981, 4.943, 20.004], [0.249, 6.15, 21.712], [5.501, 4.736, 22.19], [5.497, 0.851, 23.678], [0.245, 7.393, 23.301], [0.27, 7.887, 18.031], [3.747, 7.394, 23.301], [3.776, 10.262, 18.038], [8.992, 8.538, 23.726], [3.687, 5.091, 18.101], [9.137, 3.846, 18.188], [5.671, 2.165, 19.14], [7.265, 6.106, 19.541], [0.247, 2.146, 23.295], [1.996, 6.094, 23.668], [3.751, 3.618, 21.903], [1.997, 0.847, 23.668], [0.244, 0.899, 21.712], [1.933, 4.313, 16.285], [7.177, 0.918, 19.643], [7.243, 7.394, 23.302], [0.179, 5.272, 18.102], [1.97, 3.811, 18.342], [1.996, 9.981, 22.196], [5.378, 8.986, 18.063], [3.814, 6.401, 19.599], [5.586, 7.506, 19.398], [8.755, 2.196, 19.364], [8.909, 8.702, 16.23], [1.406, 9.9, 16.254], [3.754, 0.899, 21.714], [1.996, 8.537, 23.724], [3.763, 1.191, 19.499], [9.19, 4.153, 16.141], [7.244, 0.9, 21.715], [0.249, 3.619, 21.901], [5.494, 8.54, 23.73], [2.0, 4.733, 22.19], [8.997, 6.096, 23.67], [5.499, 3.294, 23.716], [10.454, 0.009, 17.944], [7.86, 6.592, 15.225], [0.47, 10.308, 14.01], [3.314, 6.112, 15.924], [7.419, 8.886, 14.081], [5.214, 5.035, 16.068], [6.037, 0.375, 14.913], [0.648, 3.357, 14.892], [9.931, 6.505, 16.197], [7.132, 4.568, 15.185], [1.342, 6.736, 13.188], [5.329, 1.548, 14.999], [5.71, 2.491, 15.92], [0.367, 0.228, 16.61], [3.628, 7.001, 13.855], [5.468, 5.057, 20.065], [3.52, 2.531, 17.911], [1.295, 7.071, 15.262], [2.259, 4.679, 13.342], [10.282, 1.065, 15.71]]}, "structure_after_r2SCAN": {"cell_angstrom": [10.5, 10.5, 29.0], "elements": "O O Si O O O O O O Si Si O Si Si Si O O O Si O O O Si O O O Si Si O O Si O O O Si O Si O O Si O O O O O Si O Si O Si Si O O Si Si Si O O O O O Si O O O O Si Si O O O O Hf O O Hf Hf O O Hf O O O Hf O O O O O O O O O Hf O O O Hf Hf O O Hf O Hf O O Hf O Hf O Hf O O O Hf O Hf Hf O O O O O Hf Hf O Hf Hf Hf Hf O O O O O O Hf O O O O Hf O O O O Gd Gd O O O Gd Gd Gd Gd B O B O O O O O O", "tags": "01111011100000101111101111100001011011100010001001100011011011101101010121122121111122211211222211222111122221212111122222112112111111221122222211111111111111111111", "positions_angstrom": [[4.499, 5.243, 8.094], [2.678, 3.149, 9.098], [5.728, 5.439, 11.435], [9.587, 3.378, 12.492], [2.493, 8.182, 11.539], [5.368, 9.921, 7.924], [6.957, 6.291, 10.65], [8.453, 10.06, 10.422], [10.065, 8.631, 12.262], [0.792, 3.009, 8.745], [7.914, 2.068, 6.47], [8.447, 5.785, 8.604], [2.76, 0.124, 5.73], [0.438, 2.083, 5.96], [8.421, 6.399, 10.055], [2.792, 8.955, 5.317], [2.9, 5.102, 10.699], [9.253, 7.774, 9.947], [6.658, 7.863, 15.244], [9.514, 5.551, 13.684], [0.711, 9.619, 10.17], [0.823, 3.657, 5.575], [3.907, 7.87, 12.452], [6.095, 0.859, 9.93], [6.845, 0.342, 12.373], [10.082, 0.899, 12.14], [2.694, 1.561, 12.998], [3.788, 9.513, 8.118], [1.086, 4.467, 8.026], [6.609, 2.054, 5.465], [2.963, 7.455, 6.147], [4.605, 9.358, 12.6], [4.731, 3.863, 5.84], [8.123, 2.113, 10.808], [3.767, 4.382, 9.412], [4.02, 1.155, 5.312], [3.138, 4.383, 12.182], [1.428, 1.62, 13.989], [-0.491, 2.534, 17.47], [8.201, 5.135, 7.147], [9.337, 1.757, 5.717], [6.716, 5.608, 6.578], [2.878, 2.785, 11.977], [8.079, 3.522, 7.174], [2.84, 0.066, 7.349], [6.01, 0.874, 8.34], [5.217, 4.342, 10.261], [5.057, 2.26, 5.998], [9.622, 5.495, 6.376], [9.645, 2.187, 11.361], [7.376, 0.675, 10.898], [3.342, 8.028, 7.624], [1.396, 0.926, 5.27], [5.08, 5.308, 6.565], [2.221, 9.642, 10.807], [8.817, 4.834, 12.43], [7.493, 1.018, 7.661], [2.345, 0.206, 12.066], [7.202, 4.656, 12.481], [1.676, 6.366, 6.164], [4.899, 6.887, 11.664], [5.966, 9.881, 13.358], [0.018, 2.722, 10.076], [4.261, 6.503, 5.767], [3.363, 9.761, 9.679], [9.386, 5.524, 11.087], [0.707, 5.04, 6.514], [9.734, 9.106, 10.74], [0.707, 1.94, 7.542], [4.001, 1.58, 13.942], [5.08, 1.998, 7.611], [6.581, 7.389, 17.714], [8.126, 4.603, 21.712], [2.813, 7.555, 17.309], [6.38, 4.499, 17.644], [2.874, 2.016, 22.818], [6.374, 2.017, 22.82], [4.691, 4.653, 12.679], [4.623, 5.966, 23.193], [1.302, 8.859, 17.841], [1.0, 10.127, 19.412], [8.18, 10.144, 19.635], [8.162, 7.394, 19.498], [8.074, 8.797, 18.009], [-0.63, 8.74, 21.436], [8.127, 3.161, 23.242], [2.874, 8.739, 21.433], [1.054, 4.889, 19.565], [5.21, 8.262, 15.829], [2.878, 6.017, 21.234], [4.616, 10.157, 19.64], [1.243, 7.435, 19.368], [6.368, 8.738, 21.435], [8.119, 9.852, 21.72], [6.372, 6.019, 21.234], [8.12, 0.717, 23.192], [1.135, 2.121, 19.364], [-0.575, 6.407, 19.221], [4.622, 9.855, 21.722], [6.378, 3.489, 21.426], [1.123, 3.158, 23.236], [-0.64, 1.111, 19.118], [6.354, 9.985, 17.737], [4.455, 3.656, 17.424], [8.135, 4.833, 19.579], [-0.626, 6.02, 21.233], [4.627, 4.605, 21.711], [4.623, 0.72, 23.199], [-0.629, 7.262, 22.822], [-0.536, 7.839, 17.655], [2.872, 7.263, 22.822], [3.023, 10.075, 17.681], [8.118, 8.407, 23.247], [2.84, 4.955, 17.688], [8.265, 3.719, 17.725], [4.817, 2.106, 18.843], [6.384, 6.055, 19.131], [-0.628, 2.016, 22.816], [1.122, 5.963, 23.189], [2.876, 3.487, 21.424], [1.122, 0.717, 23.189], [-0.63, 0.768, 21.233], [0.995, 4.348, 15.922], [6.34, 0.847, 19.185], [6.369, 7.263, 22.824], [-0.817, 5.209, 17.609], [1.181, 3.666, 17.895], [1.122, 9.85, 21.717], [4.693, 8.731, 17.71], [2.934, 6.283, 19.176], [4.611, 7.391, 19.229], [7.952, 2.106, 18.925], [8.055, 8.431, 15.939], [0.666, 9.865, 16.108], [2.88, 0.768, 21.235], [1.122, 8.406, 23.245], [2.963, 1.042, 19.038], [8.226, 3.739, 15.671], [6.37, 0.769, 21.236], [-0.626, 3.488, 21.422], [4.619, 8.41, 23.251], [1.126, 4.602, 21.711], [8.123, 5.965, 23.191], [4.625, 3.163, 23.237], [9.381, -0.038, 17.471], [7.012, 6.284, 15.092], [0.414, 10.092, 13.787], [2.622, 5.97, 15.493], [6.754, 8.509, 13.747], [4.435, 4.813, 15.748], [5.773, 0.298, 14.695], [-0.258, 2.968, 14.842], [9.318, 6.463, 15.718], [6.201, 4.285, 14.63], [0.865, 6.746, 12.749], [4.992, 1.41, 14.895], [5.281, 2.346, 15.85], [-0.511, 0.064, 16.242], [3.202, 7.305, 13.761], [4.615, 4.869, 19.548], [2.754, 2.43, 17.488], [0.633, 7.31, 14.78], [2.027, 4.91, 13.226], [9.54, 0.75, 15.161]]}, "run_times": ["melt and quench of 2 cells with the learned potential PET-MAD, 64 runs (164 atoms): 2,567 to 9,556 s each on 4 vCPUs (AMD EPYC, Intel Xeon).", "r²SCAN relaxation in VASP, 128 runs (164 atoms): 756 to 5,720 s each on 16 vCPUs (AMD EPYC, Intel Xeon).", "HSE06 single point in VASP, 4 runs (164 atoms): 1,456 to 2,248 s each on 16 vCPUs (AMD EPYC, Intel Xeon)."]}